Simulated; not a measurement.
{"formula": "Co4PdAl5", "space_group": "P4/mmm", "property": "magnetic ground state among collinear orders", "method": {"name": "r²SCAN", "program": "dft", "known_error": "On metals of V to Ni other than oxides and halides in our tests, it told rightly whether a magnet has a net moment or is an antiferromagnet in 82 of 96, made strong magnets' net moments 14% too large on average, and gave moments to 13 of 22 that have no magnetic order. Its competing phases and elements may have used any of our builds. Put on one zero, their energies agreed within 0.13 meV per atom in nine of ten, but about one magnetic run in fifty ended in another state."}, "notes": ["The moments are spins alone, and a site's is that within a sphere whose radius is about 0.4 of its atom's shortest bond.", "A label such as Co1 counts that element's sites, in the structure's order.", "r²SCAN puts the magnetic metals Cr, Fe and Co too low in energy beside many of their compounds, so one that has been made can seem unstable, most of all where that element is among its competing phases.", "Plain r²SCAN's moments in the antiferromagnetic metals that we tested were about right where the measured ones are large, but 1 to 2 μB too high where those are about 2 μB or less. Plain r²SCAN also gives moments, small or large, to many metals that have no magnetic order."], "caution": "Some of these results are doubtful; see the notes after them.", "values": {"magnetic_order": "antiferromagnetic", "kind_of_order_is_decided_in_this_method": true, "net_moment_μB_per_formula_unit": 0.0, "site_moments_μB": {"Co1": [0.83, -0.83], "Co2": [0.61, -0.61], "Pd": [0.04, -0.04]}, "list_of_orders": [{"order": "the ground state's order (spins opposed in none of the Co2–Co2 pairs at 2.82 Å, none of the Co1–Co2 pairs at 2.85 Å, half of the Co1–Co1 pairs at 2.87 Å, half of the Co2–Co2 pairs at 2.87 Å and none of the Co1–Co1 pairs at 6.08 Å)", "energy_meV_per_magnetic_atom": -9.5}, {"order": "parallel spins (0.8 μB on only half of the Co)", "energy_meV_per_magnetic_atom": 0}, {"order": "spins opposed in none of the Co2–Co2 pairs at 2.82 Å, none of the Co1–Co2 pairs at 2.85 Å, half of the Co1–Co1 pairs at 2.87 Å, half of the Co2–Co2 pairs at 2.87 Å and all of the Co1–Co1 pairs at 6.08 Å", "energy_meV_per_magnetic_atom": 1.8}, {"order": "spins opposed in all of the Co2–Co2 pairs at 2.82 Å, all of the Co1–Co2 pairs at 2.85 Å, none of the Co1–Co1 pairs at 2.87 Å, none of the Co2–Co2 pairs at 2.87 Å and all of the Co1–Co1 pairs at 6.08 Å", "energy_meV_per_magnetic_atom": 9.9}]}, "structure": {"cell": {"a": 2.867, "c": 14.591}, "sites": [["Co", "2g", 0, 0, 0.2083], ["Co", "2g", 0, 0, 0.4033], ["Pd", "1a", 0, 0, 0], ["Al", "1d", 0.5, 0.5, 0.5], ["Al", "2h", 0.5, 0.5, 0.1151], ["Al", "2h", 0.5, 0.5, 0.3073]], "relaxed_in": "r²SCAN", "starting_structure": "a calculated one from the Alexandria database"}, "ground_state": {"method": "r²SCAN", "program": "dft", "energy_above_hull_meV_per_atom": 19}, "notes_on_the_results": {"notes": ["By their coarse meshes of k-points, the list's energies can be several meV off.", "Spins are parallel out to 2.85 Å, and opposed in half of the Co1–Co1 pairs at 2.87 Å and in half of the Co2–Co2 pairs at 2.87 Å. The spins form alternating (100) layers, 2.9 Å apart.", "This is the lowest state found from 35 collinear starts. The list's distances and energies, per Co, are from rougher runs with fewer k-points, on one structure close to the final one. With the two compared states relaxed and with the full k-points, this state lies 11.9 meV per Co below parallel spins. The list leaves out further states, from +22 up.", "In its magnetic order, a distortion strains the crystal by up to 1.2%, which is averaged out in the structure that is given."]}}